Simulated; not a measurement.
{"formula": "CrMnFe2", "space_group": "F-43m", "property": "relaxed structure and formation energy", "method": {"name": "r²SCAN", "program": "dft", "known_error": "On magnetic metals in our tests, it missed measured formation enthalpies by 0.08 eV per atom and volumes by 2% on average. Its competing phases and elements may have used any of our builds. Put on one zero, their energies agreed within 0.13 meV per atom in nine of ten, but about one magnetic run in fifty ended in another state."}, "notes": ["A learned potential took the relaxation's first steps, and DFT finished it. No distortion of lower symmetry was looked for, except any that an order of spins or orbitals brings, so the crystal may be unstable against one.", "The hull is built from a list of measured and predicted phases of these elements, in the same method. Most of those were relaxed by a learned potential and then loosely by DFT, which in a few left the potential's cell as it was.", "In our tests the cohesive energies of 22 transition metals missed by 0.4 eV per atom on average, and a compound carries its elements' errors in proportion.", "The states at the Fermi level are averaged over about 0.1 eV.", "A label such as Fe1 counts that element's sites, in the structure's order.", "Our list of phases has no other structure of this formula, so none was compared.", "r²SCAN puts the magnetic metals Cr, Fe and Co too low in energy beside many of their compounds, so one that has been made can seem unstable, most of all where that element is among its competing phases. In our tests, the formation energies of CoSb, Co₂P, Zr₂Co, HfCo₂, FeGe, FeSi and Cr₃Si lay about 0.1 to 0.2 eV per atom above measured ones, but those of Pt's alloys with Cr or Fe (CrPt₃, FePt, FePt₃ and Fe₃Pt) lay about as far below.", "r²SCAN can give a metal moments that are too large, or that the real one lacks, and can choose the wrong order."], "structure": {"cell": {"a": 5.83}, "sites": [["Cr", "4a", 0, 0, 0], ["Mn", "4c", 0.25, 0.25, 0.25], ["Fe", "4b", 0.5, 0.5, 0.5], ["Fe", "4d", 0.75, 0.75, 0.75]], "relaxed_in": "r²SCAN", "before_relaxation": {"source": "a calculated one from the Open Quantum Materials Database", "space_group": "F-43m", "cell": {"a": 5.664}, "sites": [["Cr", "4a", 0, 0, 0], ["Mn", "4c", 0.25, 0.25, 0.25], ["Fe", "4b", 0.5, 0.5, 0.5], ["Fe", "4d", 0.75, 0.75, 0.75]]}}, "values": {"formation_energy_eV_per_atom": 0.077, "energy_above_hull_meV_per_atom": 77, "cohesive_energy_eV_per_atom": 3.93, "band_gap_eV": 0.0, "states_at_fermi_level_per_eV_per_atom": 0.38, "unenhanced_sommerfeld_coefficient_mJ_per_K2_per_mol_of_atoms": 0.88, "density_g_per_cm3": 7.33, "volume_Å3_per_atom": 12.38, "magnetic_order": "ferrimagnetic", "kind_of_order_is_decided_in_this_method": true, "net_moment_μB_per_formula_unit": 4.97, "dimensions_of_bonding": 3, "is_polar": false, "nearest_neighbours_Å": {"Cr–Fe": 2.52, "Cr–Mn": 2.52, "Mn–Fe": 2.52}, "neighbours": {"Cr": "10 Fe (4 at 2.52 and 6 at 2.91 Å) and 4 Mn at 2.52 Å", "Mn": "4 Cr at 2.52 Å and 10 Fe (4 at 2.52 and 6 at 2.91 Å)", "Fe1": "4 Mn at 2.52 Å, 4 Fe at 2.52 Å and 6 Cr at 2.91 Å", "Fe2": "4 Cr at 2.52 Å, 4 Fe at 2.52 Å and 6 Mn at 2.91 Å"}, "lowest_mixture_of_other_formulas": [{"formula": "Fe", "share_of_atoms": 0.5}, {"formula": "Cr", "share_of_atoms": 0.25}, {"formula": "Mn", "share_of_atoms": 0.25}], "energy_above_that_mixture_meV_per_atom": 77}, "notes_on_the_results": {"notes": ["The formation energy is relative to antiferromagnetic bcc Cr, antiferromagnetic δ-Mn (lower in r²SCAN than its usual form) and ferromagnetic bcc Fe."]}, "run_times": {"relaxation_and_ground_state": ["The learned potential PET-OMat, first guess at the structure, which DFT may not use (4 atoms): 10 s on 4 vCPUs (AMD EPYC).", "r²SCAN single point (4 atoms, 6×6×6 k-mesh, spin-polarised): 9 s on 4 vCPUs (AMD EPYC).", "r²SCAN relaxation (4 atoms, 9×9×9 k-mesh, spin-polarised, 5 steps): 13 s on 4 vCPUs (AMD EPYC).", "r²SCAN relaxation, 2 runs (spin-polarised): 11 s (4 atoms, 16×16×16 k-mesh, 5 steps) and 14 s (8 atoms, 500 k-points, 6 steps) on 16 vCPUs (AMD EPYC).", "r²SCAN single point, 27 runs (spin-polarised): from 6 s (4 atoms, 1,024 k-points, light settings) to 42 s (8 atoms, 864 k-points) on 4 vCPUs (AMD EPYC), summing to 6.5 min.", "r²SCAN single point with band energies (4 atoms, 16×16×16 k-mesh, bands at 145 k-points, spin-polarised): 18 s on 4 vCPUs (AMD EPYC).", "Together these used 36 vCPU-minutes."]}}